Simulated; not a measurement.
{"formula": "Ga2Al2GeO8", "space_group": "C2/m", "property": "relaxed structure and formation energy", "method": {"name": "r²SCAN", "program": "dft", "known_error": "On oxides and halides in our tests, it missed measured formation enthalpies by 0.07 eV per atom and volumes by 1% on average. Its competing phases and elements may have used any of our builds. Put on one zero, their energies agreed within 0.13 meV per atom in nine of ten, but about one magnetic run in fifty ended in another state."}, "notes": ["A learned potential took the relaxation's first steps, and DFT finished it. No distortion of lower symmetry was looked for, except any that an order of spins or orbitals brings, so the crystal may be unstable against one.", "The hull is built from a list of measured and predicted phases of these elements, in the same method. Most of those were relaxed by a learned potential and then loosely by DFT, which in a few left the potential's cell as it was.", "A label such as O1 counts that element's sites, in the structure's order.", "The gap in r²SCAN is typically 20 to 30% too narrow, by our tests."], "structure": {"cell": {"a": 12.064, "b": 2.965, "c": 9.266, "beta": 124.79}, "sites": [["Ga", "4i", 0.237, 0, 0.6386], ["Al", "4i", 0.4648, 0, 0.285], ["Ge", "2a", 0, 0, 0], ["O", "4i", 0.1021, 0, 0.6945], ["O", "4i", 0.1658, 0, 0.2123], ["O", "4i", 0.3583, 0, 0.5413], ["O", "4i", 0.4462, 0, 0.0819]], "relaxed_in": "r²SCAN", "before_relaxation": {"source": "a calculated one from the Open Quantum Materials Database", "space_group": "C2/m", "cell": {"a": 11.852, "b": 2.983, "c": 9.279, "beta": 124.75}, "sites": [["Ga", "4i", 0.2368, 0, 0.636], ["Al", "4i", 0.4605, 0, 0.2793], ["Ge", "2a", 0, 0, 0], ["O", "4i", 0.1055, 0, 0.6992], ["O", "4i", 0.1636, 0, 0.2167], ["O", "4i", 0.3607, 0, 0.5424], ["O", "4i", 0.4374, 0, 0.074]]}}, "values": {"formation_energy_eV_per_atom": -2.479, "energy_above_hull_meV_per_atom": 23, "cohesive_energy_eV_per_atom": 5.52, "band_gap_eV": 3.94, "gap_is_direct": false, "least_direct_gap_eV": 3.97, "density_g_per_cm3": 4.81, "volume_Å3_per_atom": 10.47, "magnetic_order": "none", "dimensions_of_bonding": 3, "is_polar": false, "nearest_neighbours_Å": {"Al–O": 1.75, "Ge–O": 1.84, "Ga–O": 1.91}, "neighbours": {"Ga": "6 O at 1.91 to 2.11 Å [GaO₆ octahedron, uneven bonds, angles 82 to 102°]", "Al": "4 O (2 at 1.75, 1 at 1.76 and 1 at 1.80 Å) [AlO₄ tetrahedron, angles 107 to 116°]", "Ge": "6 O (2 at 1.84 and 4 at 1.94 Å) [GeO₆ octahedron, angles 80 to 100°]", "O1": "2 Al at 1.75 Å (116° apart) and 1 Ga at 1.97 Å", "O2": "1 Ge at 1.84 Å and 2 Ga at 1.91 Å", "O3": "1 Al at 1.80 Å and 3 Ga (2 at 2.03 and 1 at 2.11 Å)", "O4": "1 Al at 1.76 Å and 2 Ge at 1.94 Å"}, "shortest_distances_of_other_pairs_Å": {"Ga–Ga": 2.96, "Al–Al": 2.96, "Ge–Ge": 2.96, "Ga–Al": 3.25, "Al–Ge": 3.26, "Ga–Ge": 3.37}, "lowest_mixture_of_other_formulas": [{"formula": "Al2GeO5", "space_group": "P-1", "share_of_atoms": 0.615, "formation_energy_eV_per_atom": -2.762, "structure_is_by_analogy": true}, {"formula": "Ga2O3", "space_group": "C2/m", "share_of_atoms": 0.385, "formation_energy_eV_per_atom": -2.087, "structure_is_from": "the Materials Project"}], "energy_above_that_mixture_meV_per_atom": 23}, "notes_on_the_results": {"notes": ["Through its 6 O, Ga shares edges with 4 Ga, and corners with 5 Al and 2 Ge. Through its 4 O, Al shares corners with 5 Ga, 2 Al (Al–O–Al 116°) and 2 Ge. Through its 6 O, Ge shares edges with 2 Ge, and corners with 4 Ga and 4 Al.", "The formation energy is relative to α-Ga, fcc Al, diamond Ge and O₂ molecules.", "Another structure of this formula, one from OQMD in space group C2/m too but with its atoms arranged differently, lies 18 meV per atom below the crystal. That structure has a formation energy of −2.498 eV per atom and 10.2 Å³ per atom, and is listed with 13 atoms in its primitive cell. On its own mesh of k-points, that structure's gap is 3.8 eV in r²SCAN.", "No moments survive from a start with parallel spins.", "The band gap is indirect, from a point near k = (0.56, 0, −0.31) to Γ. At their nearest, the two edges' k-points lie 0.29 Å⁻¹ apart. The least direct gap lies at Γ. Here k is in the reciprocal axes of the conventional cell."]}, "run_times": {"relaxation_and_ground_state": ["The learned potential PET-MAD, first guess at the structure, which DFT may not use (13 atoms): 19 s on 4 vCPUs (AMD EPYC).", "r²SCAN single point, 2 runs (13 atoms): 12 s (81 k-points, spin-polarised) and 16 s (300 k-points) on 4 vCPUs (AMD EPYC).", "r²SCAN relaxation (13 atoms, 81 k-points, 5 steps): 7 s on 16 vCPUs (AMD EPYC).", "r²SCAN single point with band energies (13 atoms, 81 k-points, bands at 126 k-points): 9 s on 16 vCPUs (AMD EPYC).", "r²SCAN single point with band energies (13 atoms, 81 k-points, bands at 17 k-points): 8 s on 4 vCPUs (AMD EPYC).", "Together these used 7.9 vCPU-minutes."]}}